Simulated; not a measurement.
{"title": "F₂ breaking its F–F bond, on bare β-Si₃N₄(10-10)", "sort": "an etchant's dissociation", "process": "chemical etching, by neutral molecules or atoms in a vacuum, with no ions, light or solvent", "equation": "the surface + F₂(g) → 2 F (each on 1 Si), with the surface's N44–Si80 and N45–Si81 and N47–Si83 parted", "notation": "A star marks an atom that is bound to the rest of the solid, a dot a dangling bond, and (g) one molecule or atom in the gas.", "surface": "bare β-Si₃N₄(10-10).", "molecules": ["F₂, fluorine"], "series": [{"series": "A molecule breaks one of its bonds on a bare surface (the surface: bare β-Si₃N₄(10-10))", "what_changes": "the etchant", "here": "F₂"}, {"series": "A molecule breaks one of its bonds on a bare surface (the etchant: F₂)", "what_changes": "the surface and its site", "here": "bare β-Si₃N₄(10-10)"}], "method": {"slab": "The slab was cut from the bulk crystal, with six planes of Si. Its lowest layers are held at the bulk's places, and their cut bonds are capped with H. Its top was annealed with the learned potential PET-MAD-S 1.6, and r²SCAN+rVV10 then chose among several forms. For this record DFT relaxed all but the 48 held atoms of the slab's 96 (Si₃₆N₄₈H₁₂), in a periodic cell of 11.56 by 11.56 Å at 98° (1.32 nm²) that is 22.5 Å high. The cell's sides and the held atoms' places were set beforehand, with our DFT code, another plane-wave PAW code.", "dft": "Plane-wave PAW DFT in VASP 6.6.1, with a cutoff of 500 eV, the Γ point alone, Gaussian smearing of 0.01 eV and a dipole correction. Each gas is one molecule in a box, at the same cutoff. The PAW datasets are VASP's F_GW_new, H_GW, N_GW_new and Si, whose projectors are applied in real space on slabs. Structures were converged on r²SCAN+rVV10's own forces, to 0.03 eV/Å unless a doubt says otherwise, by our optimiser, in which a learned potential only chooses the next point. Each energy is then a single point from a fresh start, with its total moment held at a whole number. Where a closed shell on a slab had orbitals that polarise easily, or a narrow gap, a start with opposed moments was tried too, and a triplet if that won, if the gap was narrow or, in r²SCAN+rVV10, if one atom had filled and empty levels close together. A molecule with a small gap was tried at other total moments. Other methods began from r²SCAN+rVV10's moments, and on a slab kept an open shell's total. The lowest state is given, and that search can miss a lower one. The values in HSE06-D3(BJ), rev-vdW-DF2 and RPBE are such single points on r²SCAN+rVV10's structures, and not those methods' own minima or saddles. RPBE has no dispersion term, so can put a state that dispersion binds, as it does a large adsorbed molecule, far too high. Short launches in RPBE start each run, seed its spins, and print the charges of r²SCAN+rVV10's orbitals, which they then hold still. Their energies and forces, of which VASP can warn, aren't used. HSE06's exact exchange is on VASP's coarser grid (PRECFOCK = Fast), which by an estimate puts about 1% of such cases off by 0.02 to 0.05 eV, or over 10% of a small value.", "search": "Paths were searched with the potential PET-MAD (PET-MAD-S 1.6, learned from r²SCAN without spin), with D3(BJ) added. From 4 choices of reacting atoms it relaxed 80 poses with the bonds half made, tried to climb from 16 of them to saddles, and drove the bonds from 10 other starts, and found 10 paths, repeats included. One of the lowest paths was then tried in DFT. A lower path, or another reaction altogether, may exist. Any barrier between the gas and the path's start wasn't searched for in DFT. Beside those counts, a second search from 40 new starts, with another learned potential, offered DFT no further path. The lowest product was sought from poses of the whole gas, and then by 207 relaxations in another learned potential, with the fragments set down at random sites or as in like cases' products. DFT relaxed 2 of the forms that those searches gave. The times that are listed leave out those searches' runs on the potentials.", "zero_point_terms": "They are harmonic, from the vibrations of 10 atoms at and around the reacting bonds, with all the others held. DFT's are from central differences of 0.03 Å, which soften the turning of an X–H, so that a free H₂'s or HF's reads up to about 200i cm⁻¹. "}, "known_errors": ["This sort of step hasn't been checked against measurements. Where 17 saddles from the same search were set against experiments, mostly for small molecules on silicon and metals, r²SCAN+rVV10's energy from the gas was off by 0.38 eV on average (70% of their mean size), and too low in 16. These checks, and any counts of repeated searches, are from calculations in our DFT code, another code. The quickest 26 of 28 steps that were searched afresh in both codes had the same sort of outcome, though in one a search found only a part of the path. Their r²SCAN+rVV10 barriers and other energies differed by a mean 0.018 eV (under 2%), and by at most 0.05 eV but for two reaction energies (0.13 and 0.28 eV), whose searches probably found different products. The other 2 weren't compared.", "In a random 44 steps with a whole barrier, a harder search from another seed moved that by a mean 0.04 eV (3%), and lowered no highest saddle by over 0.05 eV, but in two it found only a barrier 0.3 or 0.5 eV (5 or 48%) higher. Of eight with a partial or stray path, it lowered one by 1.05 eV (75% of those barriers' mean). Of 11 with no barrier, it gave a saddle in one. ", "Energies are electronic ones, extrapolated to no smearing, with no zero-point, thermal or entropy terms and no spin–orbit coupling. They hold for this slab and coverage, and the slab's size wasn't varied for this case."], "doubts": ["Some of these results are doubtful; see the notes after them."], "reacting_bonds": {"mechanism_searched": "One F–F bond parts. The halves were drawn towards open atoms of the surface, but are free to end anywhere, or to part further.", "site_and_mechanism": "with F drawn to Si and F to N", "bonds_to_break": ["F97–F98"], "pairs_that_the_search_drew_together": ["Si79–F97", "N64–F98"]}, "outcome": "No barrier was found along this path. DFT followed it downhill to the reacted state. It starts 3.27 eV below the reactants apart, with the gas's nearest atom 2.0 Å from one of the surface's.", "values": [{"quantity": "barrier from the path's start to its end", "definition": "No saddle was found, in r²SCAN+rVV10. The other methods didn't test that.", "eV": {"r²SCAN+rVV10": 0.0}}, {"quantity": "reaction energy", "definition": "The energy of the path's end less that of the reactants apart. It's negative where the step releases energy. The product is the minimum in which this path ends, and may not be the lowest.", "eV": {"r²SCAN+rVV10": -11.55, "HSE06-D3(BJ)": -10.83, "rev-vdW-DF2": -10.92, "RPBE": -10.67}, "agreement": "The slab's 3 methods with dispersion agree on the sign, and span 0.72 eV, or 6% of r²SCAN+rVV10's value. RPBE, without dispersion, has the same sign as r²SCAN+rVV10.", "zero_point_term_to_add_eV": {"r²SCAN+rVV10": 0.08}}], "notes": ["A separate search over sites and conformers found no product of this equation alone that lies more than 0.05 eV below this path's."], "states": {"about": "All of these are r²SCAN+rVV10's, unless a key names another method. An atom's number is its place in the cell, and a bonded neighbour is any atom within about 1.3 times the sum of the covalent radii, which at a saddle can be a mere contact. Energies count from the surface before the step, with any arriving gas far away. An atom's moment is that within its Voronoi cell. A slab's gap and edges are those of the whole thin slab at its k-points, surface states and underside included, so they aren't the material's own. Where a molecule has no bound empty level, its LUMO is a state of its box. The dipole is the whole cell's, and is positive where its positive end is on top. Bader's charges are from VASP's smooth valence density, in basins that critic2 found, and in tests lay up to 0.23 e from those of our DFT code (about 6% of Si's, and 10% of H's). ", "in_order": [{"state": "the surface before the step", "is": "a minimum", "bonded_neighbours_Å": {"N64": "Si81 1.68, Si58 1.78, Si56 1.78", "Si79": "N65 1.63, N69 1.65, N67 1.65"}, "bader_charges_e": {"N64": -2.3, "Si79": 2.99}, "gap_eV": {"r²SCAN+rVV10": 1.86, "HSE06-D3(BJ)": 2.73}, "band_edges_from_the_vacuum_eV": {"r²SCAN+rVV10": {"highest_filled": -5.13, "lowest_empty": -3.27}, "HSE06-D3(BJ)": {"highest_filled": -5.69, "lowest_empty": -2.96}}, "dipole_e_Å": -0.93}, {"state": "the arriving gas", "is": "a molecule of F₂", "lengths_Å": {"F97–F98": 1.4}, "bonded_neighbours_Å": {"F97": "F98 1.40", "F98": "F97 1.40"}, "bader_charges_e": {"F97": 0.0, "F98": 0.0}, "homo_lumo_gap_eV": {"r²SCAN+rVV10": 4.66, "HSE06-D3(BJ)": 7.13}}, {"state": "the path's start", "is": "no minimum, but the point from which DFT's free relaxation began, as the potential's search placed it", "energy_eV": -3.27, "lengths_Å": {"F97–F98": 4.63, "Si79–F97": 2.0, "N64–F98": 3.67}}, {"state": "the path's end", "is": "a minimum", "energy_eV": -11.55, "lengths_Å": {"F97–F98": 5.8, "Si79–F97": 1.58, "N64–F98": 3.97}, "bonded_neighbours_Å": {"N64": "Si81 1.64, Si58 1.77, Si56 1.77", "Si79": "F97 1.58, N65 1.69, N69 1.72, N67 1.73", "F97": "Si79 1.58", "F98": "Si84 1.58"}, "bader_charges_e": {"N64": -2.3, "Si79": 3.16, "F97": -0.84, "F98": -0.84, "sum over the atoms from the gas": -1.69}, "moments_muB": {"cell": 0.0, "N77": 0.47, "N73": -0.46, "N75": -0.24, "N76": 0.21}, "gap_eV": {"r²SCAN+rVV10": 1.17, "HSE06-D3(BJ)": 1.79}, "dipole_e_Å": -0.89, "other_bonds_since_the_reactants": "Si84–F98 formed, and N44–Si80, N45–Si81 and N47–Si83 parted"}]}, "structures": {"about": "Positions in Å of the reacting groups and the atoms that hold them, with the vacuum along +z. The minima and saddles are r²SCAN+rVV10's. The slab is periodic in its plane, so two bonded atoms may be printed a cell apart.", "the path's start": "Si56 7.98 10.23 11.68; Si58 10.22 8.35 11.72; N64 9.70 10.02 12.02; N65 11.89 8.13 12.25; N67 14.47 8.98 12.54; N69 12.39 10.80 12.52; Si79 12.84 9.25 13.14; Si81 10.81 11.22 12.19; Si84 8.54 13.08 12.37; F97 12.80 9.12 15.14; F98 8.37 10.42 15.41", "the path's end": "Si56 7.90 10.21 11.71; Si58 10.15 8.27 11.71; N64 9.60 9.90 12.11; N65 11.82 8.02 12.12; N67 14.47 8.88 12.31; N69 12.29 10.74 12.29; Si79 12.83 9.19 12.79; Si81 10.68 11.13 12.21; Si84 8.46 12.99 12.79; F97 12.80 9.13 14.37; F98 8.42 12.94 14.37"}, "notes_on_the_results": {"doubts": ["This is the cleaved face, on which half of the threefold Si atoms have sunk towards a fourth N. It has states in the gap.", "By the path's end, N44–Si80, N45–Si81 and N47–Si83 parted too. The search didn't ask for that, and the energies include it."]}, "run_times": ["search for the step's paths with the learned potential PET-MAD and D3(BJ) (98 atoms): 628 s on 16 vCPUs (AMD EPYC).", "starts for a second search with the learned potential PET-MAD and D3(BJ) (98 atoms): 378 s on 8 vCPUs (AMD EPYC).", "searches for saddles and their ends with a learned potential, and not DFT (98 atoms): 104 s on one shared H100.", "r²SCAN+rVV10 relaxation in VASP, with the learned potential PET-MAD choosing the steps, 3 runs (96 to 98 atoms): 232 to 292 s each on 32 vCPUs (Intel Xeon).", "r²SCAN+rVV10 single point in VASP, after a rough start in RPBE, 7 runs (96 to 98 atoms): 169 to 6,250 s each on 32 vCPUs (AMD EPYC, Intel Xeon).", "r²SCAN+rVV10 relaxation of a molecule in VASP, with the learned potential PET-MAD choosing the steps (2 atoms): 123 s on 8 vCPUs (AMD EPYC).", "r²SCAN+rVV10 single point of a molecule in VASP, after a rough start in RPBE (2 atoms): 95 s on 8 vCPUs (AMD EPYC).", "r²SCAN+rVV10 search for saddles and their ends in VASP, with the learned potential PET-MAD choosing the steps, 2 runs (98 atoms): 6,311 to 15,896 s each on 32 vCPUs (AMD EPYC).", "rev-vdW-DF2 single point of a molecule in VASP, after a rough start in RPBE (2 atoms): 82 s on 8 vCPUs (AMD EPYC).", "RPBE single point of a molecule in VASP, after a rough start in RPBE (2 atoms): 48 s on 8 vCPUs (AMD EPYC).", "HSE06-D3(BJ) single point of a molecule in VASP, after a rough start in RPBE (2 atoms): 30 s on 8 vCPUs (AMD EPYC).", "rev-vdW-DF2 single point in VASP, after a rough start in RPBE, 2 runs (96 to 98 atoms): 176 to 297 s each on 16 vCPUs (AMD EPYC, Intel Xeon).", "RPBE single point in VASP, after a rough start in RPBE, 2 runs (96 to 98 atoms): 97 to 249 s each on 16 vCPUs (Intel Xeon).", "HSE06-D3(BJ) single point in VASP, after a rough start in RPBE, 2 runs (96 to 98 atoms): 237 to 958 s each on 32 vCPUs (AMD EPYC, Intel Xeon).", "r²SCAN+rVV10 force constants by finite differences in VASP, 2 runs (96 to 98 atoms): 2,397 to 5,051 s each on 32 vCPUs (AMD EPYC, Intel Xeon).", "r²SCAN+rVV10 force constants by finite differences in VASP (2 atoms): 323 s on 8 vCPUs (AMD EPYC)."]}